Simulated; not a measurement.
{"formula": "CeRhAsO", "space_group": "P4/nmm", "property": "relaxed structure and formation energy", "method": {"name": "r²SCAN", "program": "dft", "known_error": "On compounds other than oxides and halides in our tests, it missed measured formation enthalpies by 0.06 eV per atom and volumes by 1.6% on average. Its competing phases and elements may have used any of our builds. Put on one zero, their energies agreed within 0.13 meV per atom in nine of ten, but about one magnetic run in fifty ended in another state."}, "notes": ["A learned potential took the relaxation's first steps, and DFT finished it. No distortion of lower symmetry was looked for, except any that an order of spins or orbitals brings, so the crystal may be unstable against one.", "The hull is built from a list of measured and predicted phases of these elements, in the same method. Most of those were relaxed by a learned potential and then loosely by DFT, which in a few left the potential's cell as it was.", "In our tests the cohesive energies of 22 transition metals missed by 0.4 eV per atom on average, and a compound carries its elements' errors in proportion.", "The states at the Fermi level are averaged over about 0.1 eV.", "The formation energy is relative to fcc Ce, fcc Rh, black As (not its usual form) and O₂ molecules.", "Our list of phases has no other structure of this formula, so none was compared.", "r²SCAN leaves the 4f electron of trivalent Ce at the Fermi level, which can make an insulator a metal. A partly filled 4f shell has several states in r²SCAN, and a calculation can end in one that is up to 0.1 eV per atom above the lowest.", "r²SCAN can give a metal moments that are too large, or that the real one lacks, and can choose the wrong order.", "The moment on Ce is the spin alone, without the orbital moment, which opposes the spin and is usually larger."], "caution": "Some of these results are doubtful; see the notes after them.", "structure": {"origin_choice": 2, "cell": {"a": 4.037, "c": 8.533}, "sites": [["Ce", "2c", 0.25, 0.25, 0.3588], ["Rh", "2a", 0.75, 0.25, 0], ["As", "2c", 0.25, 0.25, 0.8384], ["O", "2b", 0.75, 0.25, 0.5]], "relaxed_in": "r²SCAN", "before_relaxation": {"source": "a calculated one, made by putting other elements into a structure from the Materials Project or the Crystallography Open Database and relaxing it with the learned potential PET-OMat", "space_group": "P4/nmm", "origin_choice": 2, "cell": {"a": 4.028, "c": 8.415}, "sites": [["Ce", "2c", 0.25, 0.25, 0.3556], ["Rh", "2a", 0.75, 0.25, 0], ["As", "2c", 0.25, 0.25, 0.8317], ["O", "2b", 0.75, 0.25, 0.5]]}}, "values": {"formation_energy_eV_per_atom": -2.136, "energy_above_hull_meV_per_atom": 0, "cohesive_energy_eV_per_atom": 5.92, "band_gap_eV": 0.0, "states_at_fermi_level_per_eV_per_atom": 0.83, "unenhanced_sommerfeld_coefficient_mJ_per_K2_per_mol_of_atoms": 1.96, "density_g_per_cm3": 7.98, "volume_Å3_per_atom": 17.38, "magnetic_order": "antiferromagnetic", "kind_of_order_is_decided_in_this_method": true, "net_moment_μB_per_formula_unit": 0.0, "dimensions_of_bonding": 3, "is_polar": false, "nearest_neighbours_Å": {"Ce–O": 2.35, "Rh–As": 2.44}, "neighbours": {"Ce": "4 O at 2.35 Å and 4 As at 3.31 Å [1 more As at 4.09 Å]", "Rh": "4 As at 2.44 Å and 4 Rh at 2.85 Å [RhAs₄ tetrahedron]", "As": "4 Rh at 2.44 Å and 4 Ce at 3.31 Å", "O": "4 Ce at 2.35 Å"}, "shortest_distances_of_other_pairs_Å": {"Ce–Rh": 3.67, "Ce–Ce": 3.74}, "lowest_mixture_of_other_formulas": [{"formula": "CeRh3As2", "space_group": "C2/m", "share_of_atoms": 0.425, "formation_energy_eV_per_atom": -0.949, "structure_is_from": "Alexandria"}, {"formula": "Ce7O12", "space_group": "R-3", "share_of_atoms": 0.396, "formation_energy_eV_per_atom": -3.749, "structure_is_from": "the Materials Project"}, {"formula": "RhAs2", "space_group": "P2_1/c", "share_of_atoms": 0.113, "formation_energy_eV_per_atom": -0.568, "structure_is_from": "the Materials Project"}, {"formula": "CeAs", "space_group": "Fm-3m", "share_of_atoms": 0.067, "formation_energy_eV_per_atom": -1.752, "structure_is_from": "the Materials Project"}], "energy_above_that_mixture_meV_per_atom": -68}, "notes_on_the_results": {"notes": ["Through its 4 As and 4 O, Ce shares faces with 4 Ce, edges with 4 Ce and 4 Rh, and corners with 4 Ce and 8 Rh. Through its 4 As, Rh shares edges with 4 Ce and 4 Rh, and corners with 8 Ce and 4 Rh (Rh–As–Rh 111°).", "The relaxed crystal is itself among the listed phases, one from Alexandria.", "In its magnetic order, a distortion strains the crystal by up to 0.4%, which is averaged out in the structure that is given."]}, "run_times": {"relaxation_and_ground_state": ["r²SCAN single point, 8 runs: from 9 s (8 atoms, 294 k-points, light settings) to 35 s (16 atoms, 128 k-points, spin-polarised, light settings) on 4 vCPUs (Intel Xeon), summing to 2.2 min.", "r²SCAN single point, 3 runs (16 atoms, light settings): from 10 s (192 k-points) to 33 s (192 k-points, spin-polarised) on 16 vCPUs (Intel Xeon), summing to 64 s.", "r²SCAN relaxation, 3 runs (8 atoms, 294 k-points, spin-polarised): from 8 s (2 steps) to 22 s (8 steps) on 16 vCPUs (Intel Xeon), summing to 48 s.", "r²SCAN single point, 5 runs (16 atoms, spin-polarised): from 39 s to 6.2 min (both of those: 108 k-points, light settings) on 16 vCPUs (Intel Xeon), summing to 13 min.", "r²SCAN single point, 6 runs (spin-polarised): from 52 s (8 atoms, 216 k-points, light settings) to 3.2 min (8 atoms, 576 k-points) on 4 vCPUs (Intel Xeon), summing to 10 min.", "r²SCAN relaxation, 3 runs (spin-polarised, 8 steps): from 2.0 min (8 atoms, 294 k-points) to 9.0 min (16 atoms, 288 k-points) on 16 vCPUs (Intel Xeon), summing to 17 min.", "r²SCAN single point with band energies (16 atoms, 288 k-points, bands at 226 k-points, spin-polarised): 4.5 min on 16 vCPUs (Intel Xeon).", "Together these used 11 vCPU-hours."]}}